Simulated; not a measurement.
{"formula": "PbBi6S10", "space_group": "R-3m", "property": "spin–orbit splittings at the band edges", "method": {"name": "r²SCAN with spin–orbit coupling", "program": "dft", "known_error": "In our tests on 11 semiconductors with no atom heavier than tellurium, r²SCAN's split-off energies were typically 5% under the measured ones (in Carrier and Wei, arXiv:cond-mat/0403409), while its gaps are usually too narrow, and its spin splittings have had only one test against measurement (Sakano et al., arXiv:1205.3005)."}, "notes": ["The bands, and so the gap, were made self-consistent with spin–orbit coupling, with no atom moved.", "The crystal has an inversion, which with time reversal keeps every level twofold, so no band's spins are split.", "Coordinates of k are in the reciprocal axes of the conventional cell.", "The remaining notes are on the crystal's structure and ground state.", "The ground state's two gaps alone don't show whether spin–orbit coupling has inverted the bands.", "Without spin–orbit coupling, the gap in r²SCAN+rVV10 of a compound of Pb, Bi or Po can be far wider than the real one, as it is in PbTe and Bi₂Te₃.", "With spin–orbit coupling a gap in r²SCAN+rVV10 is usually too narrow, unless the bands are inverted, so it needn't be nearer the real one than the gap without."], "caution": "Some of these results are doubtful; see the notes after them.", "values": {"r²SCAN_gap_without_the_coupling_eV": 0.96, "r²SCAN_gap_with_the_coupling_eV": 0.38, "valence_top_at": "zone-boundary point k = (0, 0, 1.5)", "conduction_bottom_at": "zone-boundary point k = (0, 0, 1.5)", "valence_spin_splitting_meV": 0, "valence_spin_splitting_coefficient_α_eV_Å": 0, "conduction_spin_splitting_meV": 0, "conduction_spin_splitting_coefficient_α_eV_Å": 0}, "structure": {"cell": {"a": 4.034, "c": 94.577}, "sites": [["Pb", "3a", 0, 0, 0], ["Bi", "6c", 0, 0, 0.2355], ["Bi", "6c", 0, 0, 0.2947], ["Bi", "6c", 0, 0, 0.4704], ["S", "6c", 0, 0, 0.0536], ["S", "6c", 0, 0, 0.1174], ["S", "6c", 0, 0, 0.1812], ["S", "6c", 0, 0, 0.3523], ["S", "6c", 0, 0, 0.4161]], "relaxed_in": "r²SCAN+rVV10", "starting_structure": "a guess, made by putting other elements into another crystal's structure, and relaxing or resizing it with learned potentials"}, "ground_state": {"method": "r²SCAN+rVV10", "program": "dft", "energy_above_hull_meV_per_atom": 31, "magnetic_order": "none"}, "notes_on_the_results": {"notes": ["In so narrow a gap the coupling may have inverted the bands, which this calculation doesn't check.", "Without the coupling, the valence edge at the zone-boundary point k = (0, 0, 1.5) has three levels within 136 meV. With it, the second pair of levels there lies 141 meV lower than the first, and the third 170 meV lower. The closest fit to one threefold level has a split-off energy of 44 meV. That doesn't count as a value, since the fit misses one of the levels by 18 meV.", "Without the coupling, the conduction edge at the zone-boundary point k = (0, 0, 1.5) has three levels within 215 meV. With it, the second pair of levels there lies 111 meV higher than the first, and the third 246 meV higher. The closest fit to one threefold level has a split-off energy of 120 meV. That doesn't count as a value, since the fit misses one of the levels by 18 meV."]}, "run_times": {"this_property": ["r²SCAN single point, 2 runs (17 atoms): 14 s (49 k-points) and 20 s (100 k-points) on 4 vCPUs (Intel Xeon).", "r²SCAN single point with band energies (17 atoms, 64 k-points, bands at 48 k-points): 13 s on 16 vCPUs (Intel Xeon).", "r²SCAN single point with band energies (17 atoms, 64 k-points, bands at 6 k-points): 16 s on 4 vCPUs (Intel Xeon).", "r²SCAN+SOC single point with band energies (17 atoms, 49 k-points, with a search for the band edges over many further k-points): 10 s on 16 vCPUs (AMD EPYC).", "Together these used 9.5 vCPU-minutes."]}}